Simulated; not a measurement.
{"formula": "Ba5LaO6", "space_group": "C2/m", "property": "electric field gradients and quadrupole couplings", "method": {"name": "r²SCAN", "program": "dft", "known_error": "In our tests on 74 crystals, 83 quadrupole couplings of various elements lay typically 10% from the measured ones, and within 25% four times in five, though small ones can be far off."}, "notes": ["The gradients are for atoms at rest. Vzz is the tensor's principal value of largest size. A coupling is the size of eQVzz/h, for the isotope's tabulated quadrupole moment Q (Stone, IAEA, INDC(NDS)-0833, 2021). A site's number counts its element's sites in the structure's order."], "caution": "Some of these results are doubtful; see the notes after them.", "values": {"sites": {"Ba1": {"Vzz_1e21_V_per_m2": -14.6, "asymmetry": 0.52, "isotope": "137Ba", "quadrupole_coupling_size_MHz": 83.5, "highest_NQR_line_MHz": 43.6}, "Ba2": {"Vzz_1e21_V_per_m2": -8.45, "asymmetry": 0.5, "isotope": "137Ba", "quadrupole_coupling_size_MHz": 48.2, "highest_NQR_line_MHz": 25.1}, "Ba3": {"Vzz_1e21_V_per_m2": 7.94, "asymmetry": 0.13, "isotope": "137Ba", "quadrupole_coupling_size_MHz": 45.3, "highest_NQR_line_MHz": 22.7}, "La": {"Vzz_1e21_V_per_m2": 2.1, "asymmetry": 0.69, "Vzz_axis": "at 76° to its shortest bond (to O)", "isotope": "139La", "quadrupole_coupling_size_MHz": 10.4, "highest_NQR_line_MHz": 2.12}, "O1": {"Vzz_1e21_V_per_m2": 0.42, "asymmetry": 0.96, "isotope": "17O", "quadrupole_coupling_size_MHz": 0.258, "highest_NQR_line_MHz": 0.069}, "O2": {"Vzz_1e21_V_per_m2": 0.47, "asymmetry": 0.5, "isotope": "17O", "quadrupole_coupling_size_MHz": 0.292, "highest_NQR_line_MHz": 0.084}}}, "structure": {"cell": {"a": 6.696, "b": 11.609, "c": 6.677, "beta": 109.42}, "sites": [["Ba", "2a", 0, 0, 0], ["Ba", "4g", 0, 0.3332, 0], ["Ba", "4h", 0, 0.1669, 0.5], ["La", "2d", 0, 0.5, 0.5], ["O", "4i", 0.2747, 0, 0.7366], ["O", "8j", 0.229, 0.3484, 0.7311]], "relaxed_in": "r²SCAN", "starting_structure": "a guess, made by putting other elements into another crystal's structure, and relaxing or resizing it with learned potentials"}, "ground_state": {"method": "r²SCAN", "program": "dft", "energy_above_hull_meV_per_atom": 8, "magnetic_order": "none"}, "notes_on_the_results": {"notes": ["At Ba1, Ba2, Ba3, O1 and O2, a coarser mesh of k-points may change the gradient by up to a quarter, or by 0.04 × 10²¹ V/m² where it is small.", "Where the asymmetry is near 1, Vzz's sign and axis say little.", "The remaining notes are on the crystal's structure and ground state.", "The ground state's Fermi level lies about 0.7 eV above a gap of about 2.4 eV, with 1 electron between them for every 12 atoms."]}, "run_times": {"this_property": ["r²SCAN single point with electric field gradients, 2 runs (12 atoms): 14 s (420 k-points) and 21 s (900 k-points) on 16 vCPUs (AMD EPYC)."]}}